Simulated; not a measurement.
{"formula": "BeP2", "space_group": "C2/c", "property": "pair of antisites", "of": {"defect": "Be and P on each other's sites", "charge": 0}, "method": {"name": "r²SCAN supercell, relaxed in a fixed cell", "program": "dft", "known_error": "It wasn't checked against measurement; in seven tests a larger cell changed it by up to 0.34 eV, and may change it by more where the two atoms aren't neighbours or leave their sites."}, "notes": ["Two nearby atoms of unlike elements, from among Be and P, were exchanged in a supercell of 72 atoms that repeats every 10.0 Å, and all atoms were relaxed in the fixed cell.", "Only the neutral defect was calculated, though in a crystal with a gap a charged one may cost less.", "An element's sites are numbered in the order in which the structure lists them."], "structure": {"cell": {"a": 10.04, "b": 10.04, "c": 7.923, "beta": 108.42}, "sites": [["Be", "8f", 0.0835, 0.1865, 0.0766], ["Be", "8f", 0.1703, 0.4394, 0.4268], ["P", "4e", 0, 0.0669, 0.25], ["P", "4e", 0, 0.5578, 0.25], ["P", "8f", 0.0807, 0.312, 0.5796], ["P", "8f", 0.166, 0.064, 0.9159], ["P", "8f", 0.2463, 0.3122, 0.2531]], "relaxed_in": "r²SCAN", "starting_structure": "a calculated one from the Materials Project"}, "values": {"energy_to_exchange_two_nearby_atoms_eV": 3.0}, "ground_state": {"method": "r²SCAN", "program": "dft", "energy_above_hull_meV_per_atom": 0, "magnetic_order": "none"}, "notes_on_the_results": {"notes": ["The cheapest pair is Be2–P4 (2.13 Å), whose exchange takes 3.00 eV.", "The mean distance to the atoms that were nearest to each site goes from 2.16 to 2.42 Å with P on Be2's site and from 2.16 to 2.23 Å with Be on P4's site. The distances that shorten by 0.4 Å or more, to under 3.6 Å, are 1 Be–P from 3.51 to 2.28 Å, 2 P–P from 4.18 to 3.37 Å, 2 Be–Be from 3.59 to 3.04 Å and 1 Be–P from 4.17 to 3.49 Å. Besides, 1 P and 1 Be move by 0.7 to 1.0 Å.", "The crystal's gap in r²SCAN is 1.06 eV, and the swap leaves no level deep in it, and no free electrons or holes.", "A learned potential (PET-OMat) gave DFT its first guesses, and found no other low minimum by pushing the atoms around this pair, leaving aside any in which it goes back. Also relaxed: Be1–P5 (2.19 Å), 0.16 eV higher; Be2–P2 (2.19 Å), 0.27 eV higher; Be1–P3 (2.13 Å), 0.32 eV higher; Be2–P5 (2.18 Å), 0.34 eV higher; Be1–P1 (2.18 Å), 0.35 eV higher; Be2–P3 (2.14 Å), 0.40 eV higher; Be1–P4 (2.12 Å), 0.44 eV higher. Further pairs were relaxed only with that potential, which puts Be1–P2 (3.55 Å) and Be2–P1 (3.49 Å) higher, though it can misrank them. The relaxation kept any symmetry that the pair has, which may be all that stops its atoms from going back.", "The remaining notes are on the crystal's structure and ground state.", "At its size, the gap in r²SCAN is typically 20 to 40% too narrow, by our tests, and can be under half the real one."]}, "run_times": {"this_property": ["The learned potential PET-OMat, relaxations of a supercell with an antisite pair (72 atoms, 10 defect positions): 25 s on 16 vCPUs (Intel Xeon).", "r²SCAN relaxation in a fixed cell, 10 runs (72 atoms, 6 k-points): from 41 s (5 steps) to 4.2 min (spin-polarised, 4 steps) on 16 vCPUs, summing to 20 min.", "r²SCAN single point, 17 runs (72 atoms): from 29 s to 2.1 min (both of those: 6 k-points, spin-polarised) on 16 vCPUs, summing to 17 min.", "r²SCAN single point, 2 runs (24 atoms): 6 s (18 k-points) and 12 s (54 k-points) on 4 vCPUs (AMD EPYC).", "Together these used 10 vCPU-hours.", "Its runs, timed or not, include those on the perfect crystal."]}}